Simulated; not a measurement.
{"formula": "Y5InGe2", "space_group": "I4/mcm", "property": "a calculation that gave no result", "of": {"calculation": "magnetocrystalline anisotropy", "settings": {"functional": "r2SCAN", "self-consistent": false}}, "method": {"name": "magnetocrystalline anisotropy, for the crystal as relaxed in r²SCAN", "program": "dft"}, "caution": "The crystal's structure or ground state is in some doubt; see the notes after the results.", "structure": {"cell": {"a": 7.865, "c": 13.796}, "sites": [["Y", "4c", 0, 0, 0], ["Y", "16l", 0.1587, 0.6587, 0.1398], ["In", "4a", 0, 0, 0.25], ["Ge", "8h", 0.3537, 0.8537, 0]], "relaxed_in": "r²SCAN", "starting_structure": "a calculated one from the Alexandria database"}, "ground_state": {"method": "r²SCAN", "program": "dft", "energy_above_hull_meV_per_atom": 9, "magnetic_order": "ferromagnetic", "kind_of_order_is_decided_in_this_method": false}, "notes_on_the_results": {"notes": ["The anisotropy is not settled, since the spins' response to spin–orbit coupling could not be solved.", "The remaining notes are on the crystal's structure and ground state.", "The magnetic order is undecided, since a rougher run with opposed spins, which are slight within the atomic spheres, ended near or below parallel spins and wasn't followed up. DFT often gives a metal weak moments that the real one lacks, so this one's may not be real."]}, "run_times": {"this_calculation": ["r²SCAN single point with force-theorem magnetic anisotropy, stopped by an error (16 atoms, 5×5×5 k-mesh, spin-polarised): 92 s on 16 vCPUs (AMD EPYC)."]}}